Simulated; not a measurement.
{"formula": "Ca6LaTe8", "space_group": "Fm-3m", "property": "plasma frequency and Fermi velocity", "method": {"name": "r²SCAN+rVV10", "program": "The DFT code and BoltzTraP2 26.3.1", "known_error": "In our tests on 28 metals, its plasma frequencies missed the measured ones by 13% in the median and were mostly too high, most of all in the magnets Fe and FeSn, at 1.7 and 2.6 times the measured."}, "notes": ["BoltzTraP2 interpolated the bands from 22 irreducible k-points. The sums over the Fermi surface are at 300 K, without spin–orbit coupling. The plasma frequency is Drude's, unscreened. All electrons are taken to have one mean free path λ, which isn't calculated. Correlations that make electrons heavier are left out."], "caution": "The crystal's structure or ground state is in some doubt; see the notes after the results.", "values": {"plasma_frequency_eV": 1.42, "rms_fermi_velocity_1e5_m_per_s": 2.21, "resistivity_times_mean_free_path_1e-16_ohm_m2": 59.0}, "structure": {"cell": {"a": 12.673}, "sites": [["Ca", "24d", 0, 0.25, 0.25], ["La", "4a", 0, 0, 0], ["Te", "8c", 0.25, 0.25, 0.25], ["Te", "24e", 0.2534, 0, 0]], "relaxed_in": "r²SCAN+rVV10", "starting_structure": "a calculated one from the Alexandria database"}, "ground_state": {"method": "r²SCAN+rVV10", "program": "dft", "energy_above_hull_meV_per_atom": 103, "magnetic_order": "none"}, "notes_on_the_results": {"notes": ["On their own k-mesh, these sums have 0.54 states per eV and atom at the Fermi level.", "The remaining notes are on the crystal's structure and ground state.", "The ground state's Fermi level lies about 0.3 eV below a gap of about 1.8 eV, with 1 hole between them for every 15 atoms.", "Spin–orbit coupling takes the ground state's density of states at the Fermi level from 0.51 to 0.33 per eV per atom. So large a change may come from a sharp peak, and is then unreliable."]}, "run_times": {"this_property": ["r²SCAN+rVV10 single point with band energies, 3 runs (15 atoms, 5×5×5 k-mesh): from 10 s (bands at 16 k-points) to 44 s (bands at 320 k-points) on 16 vCPUs (Intel Xeon), summing to 64 s.", "BoltzTraP2, band interpolation and Boltzmann transport, 2 runs (15 atoms, 3 bands): 2 s (16 irreducible k-points) and 2 s (22 irreducible k-points) on 4 vCPUs (AMD EPYC).", "Together these used 17 vCPU-minutes."]}}